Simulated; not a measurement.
{"formula": "La3NiSi2", "space_group": "Pnma", "property": "magnetic ground state among collinear orders", "method": {"name": "r²SCAN", "program": "dft", "known_error": "On metals with no moment on V to Ni or in an f shell in our tests, it told rightly whether a magnet has a net moment or is an antiferromagnet in 4 of 7, gave moments to 7 of 18 that have no magnetic order, and made weak magnets' moments several times too large. Its competing phases and elements may have used any of our builds. Put on one zero, their energies agreed within 0.13 meV per atom in nine of ten, but about one magnetic run in fifty ended in another state."}, "notes": ["The moments are spins alone, and a site's is that within a sphere whose radius is about 0.4 of its atom's shortest bond.", "A label such as La1 counts that element's sites, in the structure's order."], "caution": "Some of these results are doubtful; see the notes after them.", "values": {"magnetic_order": "antiferromagnetic", "kind_of_order_is_decided_in_this_method": true, "net_moment_μB_per_formula_unit": 0.0, "site_moments_μB": {"La1": [0.06, -0.06], "La2": [0.07, -0.07], "La3": [0.04, -0.04], "Ni": [0.05, -0.05], "Si1": [0.01, -0.01], "Si2": [0.01, -0.01]}, "list_of_orders": [{"order": "the ground state's order (spins opposed in all of the La1–Ni pairs at 2.95 Å, none of the La3–Ni pairs at 3.07 Å and all of the La1–La1 pairs at 3.95 Å)", "energy_meV_per_magnetic_atom": -2.8}, {"order": "spins opposed in all of the La1–Ni pairs at 2.95 Å, none of the La3–Ni pairs at 3.07 Å and none of the La1–La1 pairs at 3.95 Å", "energy_meV_per_magnetic_atom": -1.7}, {"order": "spins opposed in half of the La1–La1 pairs at 3.95 Å", "energy_meV_per_magnetic_atom": -1.1}, {"order": "parallel spins", "energy_meV_per_magnetic_atom": 0}]}, "structure": {"cell": {"a": 12.012, "b": 4.31, "c": 11.905}, "sites": [["La", "4c", 0.0634, 0.25, 0.1236], ["La", "4c", 0.2128, 0.25, 0.8018], ["La", "4c", 0.3861, 0.25, 0.0551], ["Ni", "4c", 0.1282, 0.25, 0.3628], ["Si", "4c", 0.2954, 0.25, 0.4886], ["Si", "4c", 0.4666, 0.25, 0.8117]], "relaxed_in": "r²SCAN", "starting_structure": "a calculated one from the Alexandria database"}, "ground_state": {"method": "r²SCAN", "program": "dft", "energy_above_hull_meV_per_atom": 0}, "notes_on_the_results": {"notes": ["By their coarse meshes of k-points, the list's energies can be several meV off.", "Spins are opposed in all of the La1–Ni pairs at 2.95 Å and in all of the La2–Ni pairs at 2.97 Å. Each spin is spread over several atoms or lies between them. The spin density's absolute value adds up to 0.84 μB per formula unit, and the moments within atomic spheres, without their signs, to 0.24. The state that counts as parallel spins has a net moment of 0.82 μB per formula unit. DFT often gives a metal weak moments that the real one lacks, so this one's may not be real.", "This is the lowest state found from 23 collinear starts. The list's distances and energies, per La or Ni atom, are from rougher runs with fewer k-points, on the structure relaxed from parallel spins. With the full k-points, and relaxed only where that promised a gain, this state lies 2.6 meV per La or Ni atom below parallel spins. Relaxing this order promised next to no gain, so its structure is the one to which the parallel start relaxed. Most of the moment lies outside the spheres of the atoms that count as magnetic, so these energies aren't couplings between those atoms' spins. The list leaves out the starts that lost their opposed spins, or that were compared only on other k-points, and some higher states."]}}